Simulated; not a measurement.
{"subject": "Segregation of Pd to the coincidence interface of Mo(110) with TiN(001)", "series": ["Guests at the coincidence interface of Mo(110) with TiN(001), in which the guest changes", "Pd at the interfaces of Mo (bcc), in which the other material or the faces that meet changes"], "method": "Plane-wave PAW r²SCAN, at a cutoff of 510 eV, with no spin–orbit coupling, zero-point energy or entropy. The periodic cell has 150 sites and one guest for every 0.84 nm² of the interface, 8.2 Å from its images. Its size is fixed, and its second interface, whose atoms are held, is 13.4 Å away across the Mo. The learned potential PET-MAD proposed forms at the interface from 26 starts. r²SCAN relaxed 7 of those forms, mostly the likeliest to be lowest. The perfect crystal, in a cell of 128 sites, was searched likewise. The starts had the guest both on sites and in holes, and an atom that it replaces goes to the perfect crystal. A guest beside a vacancy wasn't tried, and a large one may lie lower there. Nor was it tried on the sites of the TiN or inside that, where it may lie lower. Relaxations ran to 0.015 eV/Å, looser than the program's default, on 5 k-points with a Gaussian smearing of 0.25 eV. Each energy is a single point on 30 k-points, at a smearing of 0.15 eV, with a search for lower electronic states, extrapolated to no smearing. In those the program solves a few k-points and interpolates to the rest, which isn't its default, and the search's trials take a coarser mesh. The other cells' meshes are about as dense. The other methods are such single points on r²SCAN's lowest structures, scaled to their own volume of Mo: PBEsol (480 eV, lengths × 0.9932) and RPBE (480 eV, lengths × 1.008). Neighbours are an element's atoms up to 1.25 times as far as its nearest. A segregation energy is a form's energy less that of the guest's lowest form in the perfect crystal, so a negative one means that the interface binds it. Whether the guest would dissolve or precipitate isn't tested.", "known_errors": "In our tests on 6 cases at interfaces, twice the area moved the lowest segregation energy by 0.04 eV on average (8% of the mean size, and at most 0.11 eV), and the change in the work of separation by 0.07 eV on average (8% of the mean size, and at most 0.18 eV). Harder searches on other potentials found a form over 0.05 eV lower, in the bulk or at the interface, in none of 20 random cases, and on the faces in 4 of 20. None of those tests had a compound wire or SiO2. ", "lab_check": "Too few measurements could be compared to pass or fail our segregation energies at interfaces. Against the only one, a loosely measured enthalpy at Al's interface with Al₂O₃, r²SCAN bound the guest too weakly, by 57% of the measured size.", "clean_interface": {"method": "r²SCAN", "surface_cells_of_wire_and_partner": [12, 10], "angle_between_their_shortest_lattice_vectors_deg": 26.2, "wire_strain_percent": 0, "partner_principal_strains_percent": [-1.9, -4.1], "wire_thickness_A": 13.4, "partner_thickness_A": 8.8, "wire_atoms_in_a_full_layer": 12, "wire_atoms_added_at_the_interface": -2, "wires_outer_layers": [{"atoms": 10, "spacing_from_the_partners_first_layer_A": 2.15}], "pairs_across_the_interface": {"Mo-N": {"shortest_A": 2.19, "within_2.7_A": {"pairs_per_nm2": 11.9, "mean_A": 2.21}}, "Mo-Ti": {"shortest_A": 2.7, "within_3.77_A": {"pairs_per_nm2": 47.5, "mean_A": 2.96}}}, "parted_face": "The faces keep the interface's own arrangement or number of atoms, so they aren't both perfect.", "work_of_adhesion_against_a_perfect_face_J_m2": 2.2, "work_of_parting_one_layer_within_the_wire_J_m2": 5.0, "found_by": "learned potentials' searches over translations and the number of the wire's atoms, with the lowest forms relaxed in r²SCAN. The orientation and termination were chosen, and the interface was kept sharp."}, "in_the_perfect_crystal": [{"form": "in place of Mo", "r²SCAN": {"site_without_the_guest": {"neighbours": "14 Mo at a mean 2.91 Å", "Voronoi_volume_A3": 15.6}, "guest_to_neighbours_A": {"Mo": [2.78, 2.78, 2.78, 2.78, 2.78, 2.78, 2.78, 2.78, 3.1, 3.1, 3.1, 3.1, 3.1, 3.11]}, "guest_Voronoi_volume_A3": 16.1, "largest_move_of_the_host_A": 0.05, "guest_Bader_charge_e": -0.88}}], "at_the_interface": [{"form": "in place of Mo, 1.1 Å from the plane", "such_places_per_nm2": 2.37, "r²SCAN": {"site_without_the_guest": {"neighbours": "1 N at a mean 2.19 Å, 7 Mo at a mean 2.89 Å and 4 Ti at a mean 2.94 Å", "Voronoi_volume_A3": 16.6}, "guest_to_neighbours_A": {"N": [2.17], "Mo": [2.64, 2.81, 2.87, 2.89, 3.04, 3.11, 3.19], "Ti": [2.78, 2.83, 2.98, 3.0]}, "guest_Voronoi_volume_A3": 17.1, "largest_move_of_the_host_A": 0.13, "guest_Bader_charge_e": -0.76, "segregation_energy_eV": -1.26}}, {"form": "in place of Mo, 1.1 Å from the plane (the roomiest site)", "such_places_per_nm2": 2.37, "r²SCAN": {"site_without_the_guest": {"Voronoi_volume_A3": 17.2}, "guest_to_neighbours_A": {"N": [2.19], "Mo": [2.72, 2.76, 2.87, 2.88, 3.16, 3.16, 3.19], "Ti": [2.81, 2.82, 2.96, 3.06]}, "guest_Voronoi_volume_A3": 17.6, "largest_move_of_the_host_A": 0.12, "guest_Bader_charge_e": -0.72, "segregation_energy_eV": -1.09}}, {"form": "in place of Mo, 1.0 Å from the plane", "such_places_per_nm2": 2.37, "r²SCAN": {"site_without_the_guest": {"neighbours": "1 N at a mean 2.20 Å, 6 Mo at a mean 2.77 Å and 4 Ti at a mean 2.95 Å", "Voronoi_volume_A3": 15.9}, "guest_to_neighbours_A": {"N": [2.19], "Mo": [2.58, 2.8, 2.87, 2.92, 3.03, 3.09, 3.11], "Ti": [2.78, 2.82, 2.96, 3.01]}, "guest_Voronoi_volume_A3": 16.9, "largest_move_of_the_host_A": 0.48, "guest_Bader_charge_e": -0.78, "segregation_energy_eV": -0.96}}, {"form": "in place of Mo, 1.0 Å from the plane", "such_places_per_nm2": 2.37, "r²SCAN": {"site_without_the_guest": {"neighbours": "1 N at a mean 2.22 Å, 7 Mo at a mean 2.87 Å and 4 Ti at a mean 2.95 Å", "Voronoi_volume_A3": 16.0}, "guest_to_neighbours_A": {"N": [2.31], "Mo": [2.55, 2.79, 2.92, 2.97, 2.99, 3.01, 3.04], "Ti": [2.68, 2.85, 3.12, 3.29]}, "guest_Voronoi_volume_A3": 16.5, "largest_move_of_the_host_A": 0.14, "guest_Bader_charge_e": -0.73, "segregation_energy_eV": -0.96}}, {"form": "in place of Mo, 1.1 Å from the plane", "such_places_per_nm2": 2.37, "r²SCAN": {"site_without_the_guest": {"neighbours": "1 N at a mean 2.23 Å, 7 Mo at a mean 2.92 Å and 4 Ti at a mean 2.98 Å", "Voronoi_volume_A3": 16.9}, "guest_to_neighbours_A": {"N": [2.26], "Mo": [2.62, 2.86, 3.0, 3.01, 3.04, 3.08, 3.15], "Ti": [2.77, 2.82, 3.12, 3.23]}, "guest_Voronoi_volume_A3": 17.5, "largest_move_of_the_host_A": 0.12, "guest_Bader_charge_e": -0.67, "segregation_energy_eV": -0.94}}, {"form": "interstitial, 1.6 Å from the plane", "such_places_per_nm2": 1.19, "r²SCAN": {"nearest_site_of_the_clean_cell_A": 2.12, "guest_to_neighbours_A": {"Mo": [2.54, 2.54, 2.59, 2.59, 2.64, 2.65, 2.79, 2.8], "Ti": [2.6], "N": [3.33, 3.33, 3.35, 3.36]}, "guest_Voronoi_volume_A3": 14.6, "largest_move_of_the_host_A": 0.49, "guest_Bader_charge_e": -1.19, "segregation_energy_eV": -0.82}}, {"form": "in place of Mo, 3.3 Å from the plane (the tightest site)", "such_places_per_nm2": 2.37, "r²SCAN": {"site_without_the_guest": {"neighbours": "12 Mo at a mean 2.86 Å", "Voronoi_volume_A3": 15.7}, "guest_to_neighbours_A": {"Mo": [2.61, 2.64, 2.68, 2.7, 2.75, 2.8, 2.83, 2.97, 3.0, 3.04, 3.06, 3.09]}, "guest_Voronoi_volume_A3": 15.9, "largest_move_of_the_host_A": 0.21, "guest_Bader_charge_e": -0.96, "segregation_energy_eV": -0.46}}], "lowest_form": {"segregation_energy_eV": {"r²SCAN": -1.26, "PBEsol": -1.2, "RPBE": -1.22}, "agreement": "The methods agree on the sign. In r²SCAN, PBEsol and RPBE the interface binds the guest. They span 0.06 eV, or 5% of the largest."}, "cohesion": {"method": "The cell is parted between its two materials by 13 Å of vacuum, with a dipole correction, and relaxed. The change in the work of separation is the guest's energy on the faces less that in its lowest form at the interface (Rice and Wang's measure), so a positive one strengthens it and a negative one embrittles it. This is ideal brittle parting, with no plasticity, and it matters only as far as the guest gathers there. r²SCAN relaxed 4 of the potential's forms on the faces. Some places that would also draw an added Mo atom out of the perfect crystal aren't counted for an added guest. The two materials stay joined at the cell's second interface.", "lab_check": "This sort missed its lab check, of the sign of a guest's effect on adhesion. With the guest in the lowest form that counted on either face, r²SCAN (in some cases r²SCAN+rVV10) had the right sign in 12 of 13 cases where it lowers a measured adhesion, and in 6 of 11 where it raises one (3 of 11 before we found values on oxides' faces unsound, and stopped counting them). With the guest kept on the wire's face those were 9 of 13 and 9 of 11. Most of the measurements are loose, and a bare face can be far more reactive than a real one.", "doubts": ["Some of these results are doubtful; see the notes after them."], "with_the_guest_on_the_face_of_the_wire": {"form": "in place of Mo, 0.2 Å beneath the outermost plane of the face of Mo", "r²SCAN": {"site_without_the_guest": {"neighbours": "8 Mo at a mean 2.80 Å"}, "guest_to_neighbours_A": {"Mo": [2.63, 2.75, 2.75, 2.75, 2.79, 3.01, 3.01, 3.08]}, "largest_move_of_the_host_A": 0.17, "guest_Bader_charge_e": -0.82, "change_in_work_function_eV": -0.02, "segregation_energy_eV": -1.98}, "change_in_work_of_separation_eV_per_guest": {"r²SCAN": -0.72, "PBEsol": -0.62, "RPBE": -0.68}, "at_this_coverage": {"r²SCAN": {"J_m2": -0.14, "percent_of_the_clean_work": -4.6}}, "agreement": "The methods agree on the sign. In r²SCAN, PBEsol and RPBE it lowers the work of separation of the interface. They span 0.10 eV, or 14% of the largest."}, "with_the_guest_on_the_face_of_the_other_material": {"form": "added, 1.9 Å beyond the outermost plane of the face of TiN", "r²SCAN": {"guest_to_neighbours_A": {"N": [2.03]}, "largest_move_of_the_host_A": 0.09, "guest_Bader_charge_e": -0.31, "change_in_work_function_eV": 0.39, "segregation_energy_eV": 0.7}, "change_in_work_of_separation_eV_per_guest": {"r²SCAN": 1.95, "PBEsol": 2.18, "RPBE": 1.73}, "at_this_coverage": {"r²SCAN": {"J_m2": 0.37, "percent_of_the_clean_work": 12.5}}, "agreement": "The methods agree on the sign. In r²SCAN, PBEsol and RPBE it raises the work of this parting, which isn't the easiest. They span 0.45 eV, or 21% of the largest."}, "notes_on_the_results": {"doubts": ["So its faces are metastable, and the value of a guest that disturbs them is unsure by up to about 1.6 eV."]}}, "structure": {"about": "The lowest form at the interface, relaxed in r²SCAN, in Å, from the guest outwards. The interface is normal to z.", "cell": [[8.186, 0.0, 0.0], [1.819, 10.29, 0.0], [0.0, 0.0, 22.202]], "atoms": "Pd 0.00 0.00 0.00; N -0.13 -0.03 2.17; Mo -1.11 0.75 -2.27; Ti 1.90 -0.04 2.03; Mo -1.88 -2.09 0.00; Ti -0.18 2.02 1.97; Mo 1.64 0.71 -2.24; Mo -0.17 -1.85 -2.21; Ti -0.08 -2.08 2.14; Ti -2.17 -0.04 2.06; Mo 1.75 -2.48 -0.03; Mo 2.20 2.19 -0.17; Mo -2.53 1.93 -0.13; N 1.87 2.02 2.03; N 1.94 -2.09 2.14; N -2.24 2.01 2.06; N -2.13 -2.07 2.17; Mo 3.86 -0.41 -0.08; Mo 2.61 -1.80 -2.29; Mo -0.54 4.07 -0.06; Mo 0.79 3.38 -2.23; Mo -2.95 -1.85 -2.31; Mo -0.32 -4.21 0.00; Ti -0.13 -0.02 4.26; N 3.95 -0.04 2.10; Mo -1.96 3.32 -2.30; Mo -3.80 0.77 -2.29; Mo 0.75 -0.55 -4.47; N -0.24 4.07 2.11; N -0.18 2.03 4.15; N 1.92 -0.03 4.21; N -0.05 -4.17 2.16; N -2.19 -0.03 4.20; N -0.09 -2.09 4.27; Ti 3.91 2.02 2.01; Ti 1.82 4.07 2.03; Mo -0.16 2.02 -4.49; Mo -1.96 -0.53 -4.49; Ti 1.87 2.03 4.18; Mo 0.82 -4.37 -2.32; Ti 2.00 -4.14 2.11; Ti -2.09 -4.14 2.13; Ti -2.27 4.10 2.04; Ti 1.95 -2.09 4.26; Ti -4.19 -2.07 2.12; Ti -2.23 2.02 4.18; Ti -2.13 -2.08 4.26; Mo -1.97 -4.37 -2.24; Mo 3.48 3.29 -2.28; Mo -3.91 -3.77 0.02; Mo -1.07 -3.11 -4.48; Mo 2.56 2.03 -4.50; Mo 3.46 -0.54 -4.50; Mo 1.64 -3.11 -4.50; Mo -2.89 2.04 -4.50; Ti 3.95 -0.03 4.21; Ti -0.23 4.07 4.21; Ti -0.05 -4.16 4.25; N 3.87 4.10 2.10; Mo 4.09 4.46 -0.09; N 3.91 2.03 4.19; N 1.82 4.08 4.19; N -4.13 -4.13 2.18; N 2.00 -4.15 4.26; N -2.27 4.08 4.22; N -2.09 -4.15 4.27; N -4.18 -2.09 4.27; N -0.13 -0.03 6.37; Mo -1.06 4.61 -4.48; Mo 1.65 4.61 -4.51; Mo -3.79 -3.11 -4.51; Ti -0.18 2.03 6.35; Ti 1.93 -0.02 6.42; Ti -2.19 -0.02 6.37; Ti -0.08 -2.08 6.44; Mo -1.07 0.74 -6.72; Mo -4.73 -4.44 -2.29; N 1.87 2.03 6.35; Mo 1.63 0.75 -6.72; Mo -0.18 -1.82 -6.72; Ti 3.87 4.09 4.21; N -2.23 2.03 6.36; N 1.96 -2.09 6.44; N -2.14 -2.09 6.41; Ti -4.13 -4.15 4.27; Mo 2.56 -1.82 -6.72; N 3.96 -0.02 6.39; Mo 0.74 3.32 -6.73; Mo -2.89 -1.83 -6.72; N -0.22 4.08 6.36; N -0.04 -4.15 6.41; Mo -3.79 0.74 -6.71; Mo -1.96 3.31 -6.73; Ti 3.92 2.03 6.39; Ti 1.83 4.07 6.37; Mo 4.39 4.61 -4.52; Ti 2.01 -4.16 6.42; Ti -2.28 4.08 6.42; Ti -4.19 -2.08 6.42; Ti -2.09 -4.15 6.44; Mo 0.73 -4.40 -6.72; Mo 3.46 3.32 -6.71; Mo -1.98 -4.40 -6.73; Ti -0.12 0.02 8.50; N 3.87 4.08 6.39; N -0.17 2.03 8.37; N -2.17 -0.03 8.43; N -4.14 -4.15 6.44; N 1.90 0.02 8.59; N -0.09 -2.06 8.62; Ti 1.90 2.09 8.54; Mo 0.74 -0.57 -8.97; Ti -2.11 -2.06 8.54; Ti -2.25 1.97 8.54; Ti 1.92 -2.12 8.60; Mo -1.96 -0.54 -8.98; Mo -0.17 2.03 -9.02; Mo -4.72 -4.40 -6.71; Ti -0.23 4.03 8.50; Ti 3.93 -0.08 8.64; Mo 2.55 1.99 -8.92; Ti -0.06 -4.17 8.54; N 1.82 4.09 8.43; Mo 3.46 -0.52 -8.91; Mo -1.08 -3.11 -8.99; Mo 1.62 -3.11 -8.93; Mo -2.89 2.07 -8.92; N 3.92 2.03 8.55; N -2.25 4.03 8.59; N 2.00 -4.15 8.63; N -2.07 -4.17 8.62; N -4.17 -2.08 8.63; Mo -1.08 4.63 -8.97; Mo -3.77 -3.12 -8.93; Mo 1.62 4.61 -8.98; Ti 3.91 4.14 8.64; Ti -4.09 -4.11 8.60; Mo 4.38 4.58 -8.91; Mo -0.17 -1.89 10.82; Mo 1.62 0.63 10.93; Mo -1.11 0.75 11.10; Mo 2.62 -1.82 -11.01; Mo 0.76 3.31 11.10; Mo -2.97 -1.82 -11.09; Mo -1.97 3.43 10.93; Mo -3.76 0.82 -11.06; Mo -2.00 -4.34 10.82; Mo 0.81 -4.41 -11.09; Mo 3.41 3.24 -11.06; Mo -4.79 -4.41 -11.01"}, "run_times": ["relaxations with the learned potential PET-MAD, which propose the guest's sites, 3 runs (128 to 150 atoms): 115 to 235 s each on 16 vCPUs (AMD EPYC, Intel Xeon).", "r²SCAN relaxation, 15 runs (128 to 151 atoms): 151 to 1,452 s each on 8 vCPUs (AMD EPYC, AMD EPYC 9755, Intel Xeon).", "r²SCAN single point, with a search for lower electronic states, in the DFT code, 2 runs (128 to 150 atoms): 35 to 75 s each on one H200.", "r²SCAN single point, with a search for lower electronic states, in the DFT code (128 atoms): 38 s on one H100.", "PBEsol stresses of the perfect crystal, for its lattice, in the DFT code (1 atoms): 5 s on 16 vCPUs (AMD EPYC).", "PBEsol single point, with a search for lower electronic states, in the DFT code, 3 runs (128 to 151 atoms): 29 to 42 s each on one H100.", "PBEsol single point, with a search for lower electronic states, in the DFT code, 2 runs (128 to 150 atoms): 269 to 1,862 s each on 16 vCPUs (AMD EPYC, Intel Xeon).", "RPBE stresses of the perfect crystal, for its lattice, in the DFT code (1 atoms): 4 s on 16 vCPUs (AMD EPYC).", "RPBE single point, with a search for lower electronic states, in the DFT code, 3 runs (128 to 151 atoms): 20 to 58 s each on one H100.", "RPBE single point, with a search for lower electronic states, in the DFT code, 2 runs (128 to 150 atoms): 164 to 420 s each on 16 vCPUs (AMD EPYC).", "r²SCAN single point, with a search for lower electronic states, in the DFT code, 11 runs (150 to 151 atoms): 705 to 2,404 s each on 16 vCPUs (AMD EPYC, Intel Xeon, Intel Xeon Platinum 8488C).", "PBEsol single point, with a search for lower electronic states, in the DFT code, 2 runs (150 atoms): 24 to 35 s each on one H200.", "RPBE single point, with a search for lower electronic states, in the DFT code, 2 runs (150 atoms): 24 to 41 s each on one H200.", "r²SCAN relaxation (150 atoms): 21 s on one H200.", "r²SCAN relaxation, 7 runs (150 to 151 atoms): 254 to 1,131 s each on 16 vCPUs (AMD EPYC, Intel Xeon)."]}